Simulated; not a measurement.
{"formula": "NaSr2LaTi4O12", "space_group": "P-42m", "property": "electric field gradients and quadrupole couplings", "method": {"name": "r²SCAN", "program": "dft", "known_error": "In our tests on 74 crystals, 83 quadrupole couplings of various elements lay typically 10% from the measured ones, and within 25% four times in five, though small ones can be far off."}, "notes": ["The gradients are for atoms at rest. Vzz is the tensor's principal value of largest size. A coupling is the size of eQVzz/h, for the isotope's tabulated quadrupole moment Q (Stone, IAEA, INDC(NDS)-0833, 2021). A site's number counts its element's sites in the structure's order.", "The remaining notes are on the crystal's structure and ground state.", "The gap in r²SCAN is typically 20 to 30% too narrow, by our tests."], "structure": {"cell": {"a": 5.478, "c": 7.826}, "sites": [["Na", "1a", 0, 0, 0], ["Sr", "1b", 0.5, 0.5, 0.5], ["Sr", "1c", 0, 0, 0.5], ["La", "1d", 0.5, 0.5, 0], ["Ti", "4m", 0, 0.5, 0.2479], ["O", "2e", 0.5, 0, 0], ["O", "2f", 0.5, 0, 0.5], ["O", "4n", 0.223, 0.223, 0.249], ["O", "4n", 0.2871, 0.2871, 0.7545]], "relaxed_in": "r²SCAN", "starting_structure": "a calculated one from the Materials Project"}, "values": {"sites": {"Na": {"Vzz_1e21_V_per_m2": -0.31, "asymmetry": 0.0, "Vzz_axis": "along c", "isotope": "23Na", "quadrupole_coupling_size_MHz": 0.776, "highest_NQR_line_MHz": 0.388}, "Sr1": {"Vzz_1e21_V_per_m2": -3.35, "asymmetry": 0.0, "isotope": "87Sr", "quadrupole_coupling_size_MHz": 24.7, "highest_NQR_line_MHz": 4.12}, "Sr2": {"Vzz_1e21_V_per_m2": -2.11, "asymmetry": 0.0, "isotope": "87Sr", "quadrupole_coupling_size_MHz": 15.6, "highest_NQR_line_MHz": 2.59}, "La": {"Vzz_1e21_V_per_m2": -8.64, "asymmetry": 0.0, "isotope": "139La", "quadrupole_coupling_size_MHz": 43.1, "highest_NQR_line_MHz": 9.23}, "Ti": {"Vzz_1e21_V_per_m2": -1.01, "asymmetry": 0.56, "isotope": "49Ti", "quadrupole_coupling_size_MHz": 6.02, "highest_NQR_line_MHz": 1.25}, "O1": {"Vzz_1e21_V_per_m2": -2.45, "asymmetry": 0.02, "isotope": "17O", "quadrupole_coupling_size_MHz": 1.52, "highest_NQR_line_MHz": 0.455}, "O2": {"Vzz_1e21_V_per_m2": 1.63, "asymmetry": 0.35, "isotope": "17O", "quadrupole_coupling_size_MHz": 1.01, "highest_NQR_line_MHz": 0.296}, "O3": {"Vzz_1e21_V_per_m2": -1.59, "asymmetry": 0.74, "isotope": "17O", "quadrupole_coupling_size_MHz": 0.985, "highest_NQR_line_MHz": 0.272}, "O4": {"Vzz_1e21_V_per_m2": -2.08, "asymmetry": 0.66, "isotope": "17O", "quadrupole_coupling_size_MHz": 1.28, "highest_NQR_line_MHz": 0.36}}}, "ground_state": {"method": "r²SCAN", "program": "dft", "energy_above_hull_meV_per_atom": 14, "magnetic_order": "none"}, "run_times": {"this_property": ["r²SCAN single point with electric field gradients (20 atoms, 150 k-points): 37 s on 4 vCPUs (Intel Xeon)."]}}